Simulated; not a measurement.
{"series": "Capture at the levels of Ca_Ga–Cd_Ga in wurtzite GaN", "what_changes": "the charge", "about": "These values are gathered from the members' own records, and the series may have further members that aren't given here. A pair of members is compared in the methods that have both. The methods disagree on it if two put it in opposite orders, each by more than any stated margin, and it's otherwise too close to tell if one is within that margin. Signs are counted likewise. A percentage is null where the mean size is within the margin. Agreement between methods doesn't show that they're right.", "quantities": [{"quantity": "the level above the valence band, in eV", "methods_and_checks": ["DFT, in supercells of 120 to 224 sites, with the screened hybrid HSE06, r²SCAN with 1/ε∞ of exact exchange (DD-r²SCAN), the middle-range hybrid HISS and plain r²SCAN. Each has its own band edges and its own curves, along the line between the two charges' minima. A small v is a vacancy. HSE06's levels passed their lab check, missing 55 measured ones, mostly in Si, Ge and GaN, by 0.13 eV on average (10% of the gap), while HISS's and r²SCAN's failed it. HSE06's differences within a host missed by 0.14 eV, nearly their own mean size, its only three in oxides were about 0.4 eV too shallow, and no gate oxide or silicon nitride was checked."], "members": [{"member": "(+1/0)", "note": "Its own record has further notes. It's outside the gap in r²SCAN.", "HSE06": 0.04, "DD-r²SCAN": 0.26, "HISS": 0.26, "r²SCAN": -0.15}, {"member": "(0/-1)", "note": "Its own record has further notes.", "HSE06": 0.4, "DD-r²SCAN": 0.68, "HISS": 0.75, "r²SCAN": 0.15}, {"member": "(-1/-2)", "note": "Its own record has further notes.", "HSE06": 1.33, "DD-r²SCAN": 1.63, "HISS": 1.72, "r²SCAN": 0.93}], "agreement": {"margin": 0.03, "all methods": {"on_each_pair's_order": {"agree": 3, "disagree": 0}}, "DD-r²SCAN against HSE06": {"on_each_member's_sign": {"agree": 3, "disagree": 0}, "on_each_pair's_order": {"agree": 3, "disagree": 0}, "mean_difference": 0.267, "mean_absolute_difference_as_percent_of_the_mean_size": 45.2, "mean_absolute_difference_in_changes_between_members_as_percent_of_their_mean_size": 6.2}, "HISS against HSE06": {"on_each_member's_sign": {"agree": 3, "disagree": 0}, "on_each_pair's_order": {"agree": 3, "disagree": 0}, "mean_difference": 0.32, "mean_absolute_difference_as_percent_of_the_mean_size": 54.2, "mean_absolute_difference_in_changes_between_members_as_percent_of_their_mean_size": 13.2}, "r²SCAN against HSE06": {"on_each_pair's_order": {"agree": 3, "disagree": 0}, "mean_difference": -0.28, "mean_absolute_difference_as_percent_of_the_mean_size": 47.5, "mean_absolute_difference_in_changes_between_members_as_percent_of_their_mean_size": 16.3}}}, {"quantity": "the mean of the two charges' relaxation energies, in eV", "methods_and_checks": ["DFT, in supercells of 120 to 224 sites, with the screened hybrid HSE06, r²SCAN with 1/ε∞ of exact exchange (DD-r²SCAN), the middle-range hybrid HISS and plain r²SCAN. Each has its own band edges and its own curves, along the line between the two charges' minima. A small v is a vacancy. These missed their lab check: 20 in HSE06, mostly in GaN, were too large by 0.17 eV on average (53% of their mean), as an offset and not a factor, though changes within a host were good to 28%."], "members": [{"member": "(+1/0)", "note": "Its own record has further notes. HSE06's and DD-r²SCAN's rest on an extended curve.", "HSE06": 0.31, "DD-r²SCAN": 0.37, "HISS": 0.55, "r²SCAN": 0.16}, {"member": "(0/-1)", "note": "Its own record has further notes. HSE06's and DD-r²SCAN's rest on an extended curve. In HSE06, DD-r²SCAN and HISS Ca_Ga–Cd_Ga(-1) changes its electronic state on the way to the conduction band, probably as its remaining hole hops to the carrier's atom.", "HSE06": 0.56, "DD-r²SCAN": 0.59, "r²SCAN": 0.16}, {"member": "(-1/-2)", "note": "Its own record has further notes.", "HSE06": 0.53, "DD-r²SCAN": 0.57, "HISS": 0.65, "r²SCAN": 0.38}]}, {"quantity": "the classical barrier to capturing an electron, in eV, where the level is in the gap and the curves give one under 2.5", "methods_and_checks": ["DFT, in supercells of 120 to 224 sites, with the screened hybrid HSE06, r²SCAN with 1/ε∞ of exact exchange (DD-r²SCAN), the middle-range hybrid HISS and plain r²SCAN. Each has its own band edges and its own curves, along the line between the two charges' minima. A small v is a vacancy. These missed their lab check: half of 16 in HSE06 were 0.12 to 2.3 eV where the measured activation energy is under 0.09, so a high one doesn't show that the real capture is slow."], "members": [{"member": "(+1/0)", "note": "Its own record has further notes. HSE06's is over 2.5."}, {"member": "(0/-1)", "note": "Its own record has further notes. HSE06's, DD-r²SCAN's and HISS's rest on an extended curve. In HSE06, DD-r²SCAN and HISS Ca_Ga–Cd_Ga(-1) changes its electronic state on the way to the conduction band, probably as its remaining hole hops to the carrier's atom."}, {"member": "(-1/-2)", "note": "Its own record has further notes."}]}, {"quantity": "the classical barrier to capturing a hole, in eV, where the level is in the gap and the curves give one under 2.5", "methods_and_checks": ["DFT, in supercells of 120 to 224 sites, with the screened hybrid HSE06, r²SCAN with 1/ε∞ of exact exchange (DD-r²SCAN), the middle-range hybrid HISS and plain r²SCAN. Each has its own band edges and its own curves, along the line between the two charges' minima. A small v is a vacancy. These missed their lab check: half of 16 in HSE06 were 0.12 to 2.3 eV where the measured activation energy is under 0.09, so a high one doesn't show that the real capture is slow."], "members": [{"member": "(+1/0)", "note": "Its own record has further notes. DD-r²SCAN's rests on an extended curve.", "HSE06": 0.06, "DD-r²SCAN": 0.0, "HISS": 0.03}, {"member": "(0/-1)", "note": "Its own record has further notes. HSE06's, DD-r²SCAN's and HISS's rest on an extended curve.", "HSE06": 0.01, "DD-r²SCAN": 0.02, "HISS": 0.0, "r²SCAN": 0.0}, {"member": "(-1/-2)", "note": "Its own record has further notes. HSE06's, DD-r²SCAN's, HISS's and r²SCAN's rest on an extended curve."}]}]}